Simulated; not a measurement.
{"formula": "SrAgAu2Ga2", "space_group": "P-3m1", "property": "optical response and colour of a metal", "method": {"name": "r²SCAN", "program": "dft", "known_error": "In our tests on 21 metals, its reflectance near 633 nm missed the measured one by 4 percentage points in the median, but by 19 to 28 in copper, TiN and AuAl₂, and in an earlier test by 38 in VN."}, "notes": ["The spectrum is that of independent particles, without local fields or spin–orbit coupling. The free electrons' damping isn't calculated, but taken as 0.1 eV. The transitions between bands are smeared by 0.1 eV, and their lifetimes, which would smooth peaks and dips, are left out.", "A reflectance is a flat surface's at normal incidence, and the colour is that of its mirror reflection in daylight. They and ε are means over polarisations. The film is free-standing and has that mean ε, and the sunlight is AM1.5G. The sphere is far smaller than the wavelength, and a value for a range is a mean over photon energy. The dip is the lowest clear local minimum from 390 to 750 nm, and its place is only rough.", "r²SCAN puts the filled d bands of Au too high, so any transitions from them begin too low, in a true metal by some tenths of an eV.", "The lowest plasmon is taken as the first energy at which ε₁ rises through zero with an ε₂ under 2, or under 5 if that zero is sharp. The strongest peak of energy loss can lie far higher. Over 8 eV ε₁ often grazes zero, so the plasmon can be many eV wide, and another zero could have counted. Its energy hasn't been tested against measurement."], "structure": {"cell": {"a": 4.471, "c": 7.327}, "sites": [["Sr", "1a", 0, 0, 0], ["Ag", "1b", 0, 0, 0.5], ["Au", "2d", "1/3", "2/3", 0.3031], ["Ga", "2d", "1/3", "2/3", 0.6899]], "relaxed_in": "r²SCAN", "starting_structure": "a calculated one from the Alexandria database"}, "values": {"unscreened_plasma_energy_of_free_electrons_eV": 6.07, "least_unscreened_plasma_energy_over_polarisations_eV": 3.12, "polarisation_of_plasmon_and_onset": "across c", "lowest_plasmon_eV": 11.33, "interband_onset_eV": null, "reflectance_percent": {"450 nm": 52, "550 nm": 65, "633 nm": 67, "650 nm": 68}, "permittivity_at_633_nm": {"ε1": -4.4, "ε2": 15}, "dip_in_reflectance": {"wavelength_nm": 410, "reflectance_percent": 50}, "interband_ε2": {"0.5 eV": 18, "0.75 eV": 15, "1 eV": 17, "1.25 eV": 22, "1.5 eV": 16, "2 eV": 14, "3 eV": 10, "5 eV": 4.7}, "plasmonic_quality_−ε1/ε2_at_633_nm": 0.3, "colour_CIELAB": {"L*": 83, "a*": -2, "b*": 9, "C*": 10}, "sunlight_absorbed_by_an_opaque_piece_percent": 35, "daylight_through_a_10_nm_film_percent": 27, "width_of_hyperbolic_range_eV": 0.34, "absorption_of_a_small_sphere_in_water_um2_per_um3": {"400 to 700 nm": 21, "700 to 1350 nm": 3.0}, "mean_interband_ε2_from_800_to_2500_nm": 17}, "ground_state": {"method": "r²SCAN", "program": "dft", "energy_above_hull_meV_per_atom": 35, "magnetic_order": "none"}, "notes_on_the_results": {"notes": ["The free electrons' plasma energy is 6.07 eV (7.1 across c and 3.1 along c). The plasmon is given for light polarised across c, where the crystal conducts best. That polarisation's ε₁ first rises through zero at 8.38 eV, but with an ε₂ of 2.3 that is too damped to count as a plasmon. With such a loss a zero counts only if its width is under a fifth of its energy, and this one's width is 7.24 eV. The lowest zero that is sharp, or has little loss, is the plasmon at 11.33 eV.", "Up to 8 eV, the mean ε₂ of the transitions between bands has a local peak of 24 at 1.3 eV. For light polarised across c, the ε₂ of the transitions between bands is already over 1 at 0.3 eV, the lowest energy that is looked at, so no onset is given. A clear window, in which it stays under 1 just above the plasmon, is looked for only where the plasmon lies under 5 eV.", "At 633 nm, by axis, ε is −12 + 9.5i across c and 12 + 25i along c. Depending on the polarisation, it reflects 74% across c and 53% along c, a contrast of 21 points.", "The absorption of a small sphere of it in water has no strong, clear peak between 0.5 and 5 eV, but rises to 97 μm² per μm³ by 5 eV. The sphere's plasmon needs ε₁ near −3.5 and a small ε₂.", "From 1.41 eV to 1.75 eV the crystal is hyperbolic: ε₁ is negative for one polarisation and positive for another, and in both larger in size than ε₂. The loss matters least at 1.69 eV, where ε is −20 + 14i across c and 28 + 19i along c. Its lower end is set by the negative ε₁, and just beyond it ε is −29 + 29i across c. Its upper end is set by the positive ε₁, and just beyond it ε is 26 + 27i along c. The next widest such range is from 0.88 to 1.11 eV."]}, "run_times": {"this_property": ["r²SCAN single point with independent-particle optics (6 atoms, 576 k-points, 90 bands, k·p interpolation between the k-points): 65 s on 4 vCPUs (AMD EPYC)."]}}